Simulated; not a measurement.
{"formula": "HfRhAs", "space_group": "Pnma", "property": "plasma frequency and Fermi velocity", "method": {"name": "r²SCAN", "program": "The DFT code and BoltzTraP2 26.3.1", "known_error": "In our tests on 28 metals, its plasma frequencies missed the measured ones by 13% in the median and were mostly too high, most of all in the magnets Fe and FeSn, at 1.7 and 2.6 times the measured."}, "notes": ["BoltzTraP2 interpolated the bands from 3312 irreducible k-points. The sums over the Fermi surface are at 300 K, without spin–orbit coupling. The plasma frequency is Drude's, unscreened. All electrons are taken to have one mean free path λ, which isn't calculated. Correlations that make electrons heavier are left out."], "caution": "Some of these results are doubtful; see the notes after them.", "values": {"plasma_frequency_eV": 0.8, "rms_fermi_velocity_1e5_m_per_s": 2.83, "resistivity_times_mean_free_path_1e-16_ohm_m2": 241, "lowest_plasma_frequency_eV": 0.77, "highest_plasma_frequency_eV": 0.84, "resistivity_times_mean_free_path_along_best_axis_1e-16_ohm_m2": 223, "resistivity_times_mean_free_path_along_worst_axis_1e-16_ohm_m2": 266}, "structure": {"cell": {"a": 6.578, "b": 3.901, "c": 7.565}, "sites": [["Hf", "4c", 0.03, 0.25, 0.185], ["Rh", "4c", 0.1421, 0.25, 0.5646], ["As", "4c", 0.2527, 0.25, 0.8787]], "relaxed_in": "r²SCAN", "starting_structure": "a calculated one from the Open Quantum Materials Database"}, "ground_state": {"method": "r²SCAN", "program": "dft", "energy_above_hull_meV_per_atom": 17, "magnetic_order": "none"}, "notes_on_the_results": {"notes": ["The plasma frequency is 0.84 eV along c, 0.79 along b and 0.77 along a, with a root mean square of 0.80. On their own k-mesh, these sums have 0.049 states per eV and atom at the Fermi level.", "The resistivity times λ is 223 × 10⁻¹⁶ Ω m² along c, 238 along b and 266 along a, with a harmonic mean of 241.", "In this method it has few carriers, whose number rests on a slight overlap of the bands, so these figures are only rough.", "The remaining notes are on the crystal's structure and ground state.", "The crystal lies 17 meV per atom above another structure of this formula, one from Alexandria in space group F-43m.", "The ground state's bands, in r²SCAN, touch or overlap only slightly, and that functional can close a real gap."]}, "run_times": {"this_property": ["r²SCAN single point with band energies (12 atoms, 108 k-points, bands at 78 k-points): 34 s on 4 vCPUs (AMD EPYC).", "r²SCAN single point with band energies, 10 runs (12 atoms, 108 k-points): from 15 s (bands at 184 k-points) to 57 s (bands at 1,232 k-points) on 16 vCPUs (AMD EPYC), summing to 5.8 min.", "BoltzTraP2, band interpolation and Boltzmann transport, 4 runs (12 atoms, 6 bands): from 2 s (78 irreducible k-points) to 8 s (1,232 irreducible k-points) on 4 vCPUs, summing to 15 s.", "BoltzTraP2, band interpolation and Boltzmann transport (12 atoms, 6 bands, 3,312 irreducible k-points): 48 s on 32 vCPUs (AMD EPYC).", "Together these used 2.0 vCPU-hours."]}}